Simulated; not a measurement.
{"formula": "InTaSe4", "space_group": "C2/m", "property": "one free layer's structure and bands, and the energy to peel it off the crystal", "method": {"name": "r²SCAN+rVV10, with HSE06 for the gap that is marked so", "program": "dft", "known_error": "In our tests its exfoliation energies lay within the wide scatter of measurements for three crystals and 35% under the one measurement for a fourth, the gaps of 11 monolayers were on average a fifth narrower than tunnelling spectra give on a substrate (which itself narrows them), and the ionisation energies of three dichalcogenides were within 0.15 eV of the usual values on a substrate, so that with the narrow gaps their affinities came out 0.4 to 0.6 eV too large, while wide-gap BN's ionisation energy was 1.5 eV too small. Those tests were all without HSE06."}, "notes": ["X lies along the layer's a, and Y along its b.", "The layer's other figures leave out spin–orbit coupling.", "The shortest contact between the crystal's layers is Se–Se.", "The layer was relaxed with about 14 Å of vacuum between its images, keeping its symmetry, and wasn't tested for distortions or unstable vibrations. Its cell is converged to about 0.3% by its stress, with any steps made between relaxations in fixed cells.", "The space group and the ground state are the bulk crystal's, as are the sizes of the errors in the later notes, though their warnings about the method hold for the layer too."], "caution": "Some of these results are doubtful; see the notes after them.", "values": {"exfoliation_energy_meV_per_Å2": 19.2, "exfoliation_energy_meV_per_atom": 79, "layer_band_gap_eV": 0.06, "layer_gap_is_direct": null, "layer_least_direct_gap_eV": 0.07, "layer_least_direct_gap_at": "Y", "layer_band_gap_hse06_eV": 0.3, "layer_band_gap_with_spin_orbit_eV": 0.06, "layer_ionisation_energy_eV": 5.69, "layer_electron_affinity_eV": 5.62, "layer_magnetic_order": "none", "layer_thickness_between_outermost_nuclei_Å": 3.12, "layer_strain_when_freed_percent": {"least": -0.2, "greatest": -0.1}, "layer_spacing_in_the_crystal_Å": 6.06, "shortest_contact_between_layers_Å": 3.67}, "structure": {"free_layer": {"layer_group_in_its_standard_setting": "p2/m11", "cell": {"a": 3.679, "b": 6.718, "gamma": 90.0}, "columns": ["element", "x", "y", "height_Å"], "atoms": [["In", 0.0, 0.0, 0.0], ["Ta", 0.5, 0.5, 0.0], ["Se", 0.0, 0.6394, -1.562], ["Se", 0.5, 0.1821, -1.503], ["Se", 0.5, 0.8179, 1.503], ["Se", 0.0, 0.3606, 1.562]], "relaxed_in": "r²SCAN+rVV10"}, "bulk_crystal": {"cell": {"a": 13.752, "b": 3.683, "c": 6.731, "beta": 118.26}, "sites": [["In", "2a", 0, 0, 0], ["Ta", "2d", 0, 0.5, 0.5], ["Se", "4i", 0.129, 0, 0.4858], ["Se", "4i", 0.3765, 0, 0.0627]], "relaxed_in": "r²SCAN+rVV10", "starting_structure": "a calculated one from the Alexandria database"}}, "ground_state": {"method": "r²SCAN+rVV10", "program": "dft", "energy_above_hull_meV_per_atom": 74, "magnetic_order": "none"}, "notes_on_the_results": {"notes": ["The layer's gap comes out indirect, with its valence top at Y and its conduction bottom at Γ, but by under 0.1 eV, too little for the method to settle.", "In HSE06, by the DFT code, at the same positions and without spin–orbit coupling, the layer's gap is 0.30 eV, direct or nearly so. The crystal's gap in HSE06 is 0.19 eV.", "In the DFT code's r²SCAN+rVV10, the layer's gap is 0.06 eV with spin–orbit coupling and 0.06 eV without. The gaps alone don't show whether it has inverted the bands.", "The remaining notes are on the crystal's structure and ground state.", "The ground state's bands, in r²SCAN+rVV10, touch or overlap only slightly, and that functional can close a real gap."]}, "run_times": {"this_property": ["r²SCAN+rVV10 single point, 11 runs (6 atoms): from 11 s (135 k-points, spin-polarised, cell with vacuum) to 47 s (1,485 k-points) on 16 vCPUs, summing to 4.7 min.", "r²SCAN+rVV10 single point, 3 runs (6 atoms, cell with vacuum): from 22 s (60 k-points) to 34 s (135 k-points) on 4 vCPUs (Intel Xeon), summing to 87 s.", "r²SCAN+rVV10 relaxation in a fixed cell, 4 runs (6 atoms, 135 k-points, cell with vacuum): from 10 s (5 steps) to 18 s (4 steps) on 16 vCPUs, summing to 48 s.", "r²SCAN+rVV10 single point with band energies, 6 runs (6 atoms, cell with vacuum): from 8 s (108 k-points, bands at 61 k-points) to 18 s (135 k-points, bands at 44 k-points) on 16 vCPUs, summing to 68 s.", "HSE06 single point with band energies, 4 runs (6 atoms, 32 k-points, cell with vacuum): from 30 s (bands at 5 k-points) to 55 s (bands at 11 k-points) on 32 vCPUs (Intel Xeon), summing to 2.6 min.", "HSE06 single point with band energies, 3 runs (6 atoms, 108 k-points, bands at 5 k-points): 14 to 20 s each on 16 vCPUs (AMD EPYC), summing to 52 s.", "HSE06 single point (6 atoms, 32 k-points, cell with vacuum): 25 s on 32 vCPUs (Intel Xeon).", "HSE06 single point (6 atoms, 108 k-points): 12 s on 16 vCPUs (AMD EPYC).", "r²SCAN+rVV10+SOC single point with band energies, 2 runs (6 atoms, 60 k-points, cell with vacuum): 11 s (with a search for the band edges over many further k-points) and 13 s (bands at 11 k-points) on 16 vCPUs (AMD EPYC).", "Together these used 3.9 vCPU-hours."]}}